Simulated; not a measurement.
{"formula": "GdY2Mg3Pd2Ag", "space_group": "Amm2", "property": "relaxed structure and formation energy", "method": {"name": "r²SCAN", "program": "dft", "known_error": "On alloys and other crystals with few anions or none in our tests, it missed measured formation enthalpies by 0.05 eV per atom and volumes by 1.5% on average. Its competing phases and elements may have used any of our builds. Put on one zero, their energies agreed within 0.13 meV per atom in nine of ten, but about one magnetic run in fifty ended in another state."}, "notes": ["A learned potential took the relaxation's first steps, and DFT finished it. No distortion of lower symmetry was looked for, except any that an order of spins or orbitals brings, so the crystal may be unstable against one.", "The hull is built from a list of measured and predicted phases of these elements, in the same method. Most of those were relaxed by a learned potential and then loosely by DFT, which in a few left the potential's cell as it was.", "In our tests the cohesive energies of 22 transition metals missed by 0.4 eV per atom on average, and a compound carries its elements' errors in proportion.", "The states at the Fermi level are averaged over about 0.1 eV.", "A label such as Mg1 counts that element's sites, in the structure's order.", "Our list of phases has no other structure of this formula, so none was compared.", "r²SCAN can choose the wrong magnetic order in a metal."], "values": {"formation_energy_eV_per_atom": -0.538, "energy_above_hull_meV_per_atom": 3, "cohesive_energy_eV_per_atom": 3.7, "band_gap_eV": 0.0, "states_at_fermi_level_per_eV_per_atom": 0.74, "unenhanced_sommerfeld_coefficient_mJ_per_K2_per_mol_of_atoms": 1.75, "density_g_per_cm3": 6.03, "volume_Å3_per_atom": 22.3, "magnetic_order": "antiferromagnetic", "kind_of_order_is_decided_in_this_method": true, "net_moment_μB_per_formula_unit": 0.0, "dimensions_of_bonding": 3, "is_polar": true, "nearest_neighbours_Å": {"Mg–Ag": 2.76, "Mg–Pd": 2.88, "Gd–Pd": 3.04, "Y–Pd": 3.04}, "neighbours": {"Gd": "4 Pd at 3.04 Å, 1 Ag at 3.18 Å and 6 Mg (2 at 3.23 and 4 at 3.43 Å)", "Y": "4 Pd at 3.04 Å, 1 Ag at 3.16 Å and 6 Mg (2 at 3.23, 2 at 3.41 and 2 at 3.42 Å)", "Mg1": "2 Ag at 2.76 Å, 2 Pd at 2.91 Å, 2 Gd at 3.23 Å, 2 Mg at 3.26 Å and 4 Y at 3.41 Å", "Mg2": "2 Ag at 2.77 Å, 2 Pd at 2.88 and 2.90 Å, 4 Y (2 at 3.23 and 2 at 3.42 Å), 2 Mg at 3.26 and 3.27 Å and 2 Gd at 3.43 Å", "Pd": "3 Mg (1 at 2.88, 1 at 2.90 and 1 at 2.91 Å), 4 Y at 3.04 Å and 2 Gd at 3.04 Å", "Ag": "6 Mg (2 at 2.76 and 4 at 2.77 Å), 2 Y at 3.16 Å and 1 Gd at 3.18 Å"}, "shortest_distances_of_other_pairs_Å": {"Gd–Y": 3.92, "Y–Y": 3.94}, "lowest_mixture_of_other_formulas": [{"formula": "YMgPd", "space_group": "P-62m", "share_of_atoms": 0.667, "formation_energy_eV_per_atom": -0.688, "structure_is_from": "the Materials Project"}, {"formula": "GdMgAg", "space_group": "P-62m", "share_of_atoms": 0.333, "formation_energy_eV_per_atom": -0.248, "structure_is_by_analogy": true}], "energy_above_that_mixture_meV_per_atom": 3}, "structure": {"cell": {"a": 4.049, "b": 13.093, "c": 7.572}, "sites": [["Gd", "2a", 0, 0, 0], ["Y", "4d", 0, 0.2088, 0.3703], ["Mg", "2b", 0.5, 0, 0.3325], ["Mg", "4e", 0.5, 0.1249, 0.7041], ["Pd", "4e", 0.5, 0.1674, 0.0803], ["Ag", "2a", 0, 0, 0.5796]], "relaxed_in": "r²SCAN", "before_relaxation": {"source": "a calculated one from the Open Quantum Materials Database", "space_group": "Amm2", "cell": {"a": 4.058, "b": 13.045, "c": 7.56}, "sites": [["Gd", "2a", 0, 0, 0], ["Y", "4d", 0, 0.2091, 0.3715], ["Mg", "2b", 0.5, 0, 0.3309], ["Mg", "4e", 0.5, 0.126, 0.7057], ["Pd", "4e", 0.5, 0.1665, 0.0808], ["Ag", "2a", 0, 0, 0.5807]]}}, "notes_on_the_results": {"notes": ["The formation energy is relative to ferromagnetic hcp Gd, hcp Y (ferromagnetic in r²SCAN, unlike the real metal; the moments lower that metal by about 40 meV per Y atom), hcp Mg, fcc Pd (ferromagnetic in r²SCAN, unlike the real metal; the moments lower that metal by about 10 meV per Pd atom) and fcc Ag."]}, "run_times": {"relaxation_and_ground_state": ["The learned potential PET-OMat, first guess at the structure, which DFT may not use (9 atoms): 6 s on 4 vCPUs (Intel Xeon).", "r²SCAN single point, 5 runs (9 atoms, spin-polarised): from 35 s (192 k-points, light settings) to 47 s (180 k-points, light settings) on 4 vCPUs (Intel Xeon), summing to 3.5 min.", "r²SCAN single point, 12 runs (spin-polarised): from 16 s (9 atoms, 288 k-points, light settings) to 2.2 min (36 atoms, 72 k-points, light settings) on 16 vCPUs (Intel Xeon), summing to 10 min.", "r²SCAN relaxation, 4 runs (spin-polarised): from 25 s (9 atoms, 180 k-points, 5 steps) to 3.8 min (18 atoms, 240 k-points, 4 steps) on 16 vCPUs (Intel Xeon), summing to 5.8 min.", "r²SCAN single point with band energies (18 atoms, 240 k-points, bands at 185 k-points, spin-polarised): 5.8 min on 16 vCPUs (Intel Xeon).", "Together these used 6.1 vCPU-hours."]}}